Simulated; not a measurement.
{"formula": "Nb3In", "space_group": "Pm-3n", "property": "thermal expansion", "method": {"name": "harmonic phonons by finite displacements in r²SCAN", "program": "Our DFT code for the forces and phonopy 4.13 for the interpolation, with our own scripts for the force constants and sums", "known_error": "In our tests of r²SCAN, 11 of 136 crystals with a measured structure had an imaginary mode, and in 7 crystals whose lowest mode was at 20i to 73i cm⁻¹, VASP's lay within 9 cm⁻¹ of it."}, "notes": ["The electrons are smeared by 0.15 eV, which weakens any anomaly that comes from the Fermi surface.", "In a metal an imaginary mode can depend on the functional: in our test on a compound without moments, one of about 70i cm⁻¹ in r²SCAN was a real 75 in PBEsol.", "The k-points can move a metal's low modes far: in our tests a denser mesh raised one by half in one metal, and made a large imaginary one real in another.", "The remaining notes are on the crystal's structure and ground state.", "A real form can lie above another if it is made at high pressure or temperature. DFT can also misrank two forms, as r²SCAN puts rutile above anatase, and hcp Co above bcc."], "caution": "Some of these results are doubtful; see the notes after them.", "values": {"mean_linear_expansion_at_300_K_1e-6_per_K": null}, "structure": {"cell": {"a": 5.306}, "sites": [["Nb", "6c", 0.25, 0, 0.5], ["In", "2a", 0, 0, 0]], "relaxed_in": "r²SCAN", "starting_structure": "a measured one from the Crystallography Open Database"}, "ground_state": {"method": "r²SCAN", "program": "our DFT code", "energy_above_hull_meV_per_atom": 33, "magnetic_order": "none"}, "notes_on_the_results": {"notes": ["No expansion was calculated, since the quasi-harmonic approximation needs every phonon to be real.", "The imaginary modes weren't calculated again with more k-points, although too few can make one where the bands are steep.", "There are imaginary modes at 2 of the 4 wavevectors that were calculated. The lowest calculated mode is 57i cm⁻¹ at X. It has 75% of its kinetic energy on Nb and 25% on In. Nb moves furthest. So the crystal, as calculated, would distort at 0 K, unless zero-point motion prevents it. Heat can make such a structure stable, which harmonic phonons can't show.", "The remaining notes are on the crystal's structure and ground state.", "The crystal lies 33 meV per atom above another structure of this formula, one from Alexandria in space group P4/mmm."]}, "run_times": {"this_property": ["Our DFT code, r²SCAN single point (8 atoms, 864 k-points): 12 s on 4 vCPUs (AMD EPYC).", "Our DFT code, r²SCAN single point, 8 runs: from 30 s (8 atoms, 864 k-points) to 77 s (16 atoms, 432 k-points) on 16 vCPUs (AMD EPYC), summing to 7.4 min.", "phonopy, phonon spectrum and thermal properties from given force constants (8 atoms): 1 s on 4 vCPUs (AMD EPYC).", "phonopy, phonon density of states from given force constants (8 atoms): 2 s on 4 vCPUs (AMD EPYC).", "Together these used 2.0 vCPU-hours."]}}